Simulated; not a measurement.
{"formula": "Fe3Rh2Pd3", "space_group": "Pmmm", "property": "magnetocrystalline anisotropy and orbital moments", "method": {"name": "r²SCAN with spin–orbit coupling, in the projected form, by second variation, summed by tetrahedra", "program": "dft", "known_error": "On 20 ferromagnetic metals in our tests, given their measured structures and orders, it had the measured easy direction for 16 and the anisotropy constant within a factor of two for 10, but another order can reverse its sign. r²SCAN has no unique form for spins that can tilt. On 60 random magnets with small cells, in the DFT code but with smearing, older PAW data and coarser k-meshes, the spin–orbit part in its multicollinear form, which we trust less, differed from the projected form's by a median of 21%, and had the other sign for 6. In the projected form, second variation came within 10% of self-consistent runs for 56 of the 58 of those that had both."}, "notes": ["The anisotropy field is 2K/M, the magnetic hardness is √(K/μ₀M²), and the bound on the energy product is for a coercivity as large as that field.", "The anisotropy is for 0 K, and includes the dipolar energy. We haven't tested the orbital moments against measurements.", "An element's sites are numbered as they come in the structure.", "The remaining notes are on the crystal's structure and ground state.", "r²SCAN puts the magnetic metals Cr, Fe and Co too low in energy beside many of their compounds, so one that has been made can seem unstable, most of all where that element is among its competing phases.", "r²SCAN can give a metal moments that are too large, or that the real one lacks, and can choose the wrong order."], "caution": "The crystal's structure or ground state is in some doubt; see the notes after the results.", "values": {"anisotropy_constant_MJ_per_m3": 0.37, "anisotropy_energy_meV_per_magnetic_atom": 0.086, "easy_axis": "c", "hard_axis": "b", "direction_is_clear_of_the_k_point_error": true, "anisotropy_field_T": 0.68, "magnetic_hardness_parameter": 0.5, "bound_on_the_energy_product_kJ_per_m3": 365, "spin_magnetisation_T": 1.35, "orbital_moments_μB": {"spins along c": {"Fe1": 0.055, "Fe2": 0.06, "Fe3": 0.062, "Rh": 0.069, "Pd1": 0.038, "Pd2": 0.036}, "spins along a": {"Fe1": 0.049, "Fe2": 0.065, "Fe3": 0.063, "Rh": 0.062, "Pd1": 0.035, "Pd2": 0.038}}}, "structure": {"cell": {"a": 3.975, "b": 4, "c": 7.022}, "sites": [["Fe", "1a", 0, 0, 0], ["Fe", "1c", 0, 0, 0.5], ["Fe", "1f", 0.5, 0.5, 0], ["Rh", "2s", 0.5, 0, 0.2294], ["Pd", "1h", 0.5, 0.5, 0.5], ["Pd", "2r", 0, 0.5, 0.2395]], "relaxed_in": "r²SCAN", "starting_structure": "a calculated one from the Alexandria database"}, "ground_state": {"method": "r²SCAN", "program": "dft", "energy_above_hull_meV_per_atom": 79, "magnetic_order": "ferromagnetic"}, "notes_on_the_results": {"notes": ["Spin–orbit coupling is added to the collinear state by second variation. In r²SCAN the spin moments within atomic spheres are Fe1 3.39, Fe2 3.52, Fe3 3.35, Rh 0.99, Pd1 0.34, Pd2 0.41 μB. The magnetic atoms are taken to be those of Fe1, Fe2 and Fe3.", "The easiest direction is c. Spins along a cost 0.086 meV per magnetic atom more, and along b, the hardest, 0.173. The barrier between the first two is K = 0.369 MJ/m³, to within about 0.034 from the k-points and how they are summed.", "In meV per magnetic atom, the energy along a less that along c is made of +0.103 from spin–orbit coupling in second variation with smearing, +0.011 from removing the smearing and −0.028 from the dipolar fields between the atoms (without a sample's shape). Half the change in each element's spin–orbit energy is Fe −0.140, Rh +0.227, Pd +0.007. That splits what two elements cause together equally between them, and would add up to the first part if second order were exact.", "Orbital moments are means over a site's atoms, projected on orthogonalised (Löwdin) atomic orbitals, in second variation, and positive where parallel to the atom's spin.", "The dipolar part is summed over the spin density of the run without spin–orbit coupling. It leaves out each atom's field on itself, taking an atom to be all the points that lie nearest to it.", "In its projected form, r²SCAN sees the spin density only along the direction that is being tested, so a tilt of the spins away from that direction has no exchange field.", "The finest k-mesh has 12,150 points. The directions' energies are summed on it by tetrahedra, which have no smearing but converge more slowly with the k-mesh. The density, the spin and orbital moments and the elements' shares have a Gaussian smearing of 0.1 eV. The PAW data and the cutoff, of 561 eV, are the defaults of the DFT code.", "The remaining notes are on the crystal's structure and ground state.", "The ground state leaves out spin–orbit coupling, which is strong on Rh, and can change or remove the moments, and with them the order and any gap."]}, "run_times": {"this_property": ["r²SCAN single point (8 atoms, 450 k-points, spin-polarised): 19 s on 8 vCPUs (Intel Xeon).", "NumPy and SciPy, dipolar sum over the spin density: 2 s on 8 vCPUs (Intel Xeon).", "r²SCAN single point with force-theorem magnetic anisotropy, continued from the converged state, 2 runs (8 atoms, 450 k-points, spin-polarised): 3.1 min (3,600-point k-mesh for the non-self-consistent bands) and 7.4 min (12,150-point k-mesh for the non-self-consistent bands) on 8 vCPUs (Intel Xeon).", "Together these used 87 vCPU-minutes."]}}